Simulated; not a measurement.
{"formula": "PbTe", "space_group": "Fm-3m", "property": "point defect", "of": {"defect": "interstitial Te"}, "method": {"name": "HSE06 supercell at one k-point, with the atoms held where r²SCAN+rVV10 left them after a search in PBEsol, and corrected for its size", "program": "VASP 6.6.1, with our DFT code for the band gap and the permittivities, and pydefect 0.10.1 for the correction", "known_error": "This sort of defect wasn't checked systematically, but donors' levels deeper than 0.1 eV were 0.3 eV from measured ones on average, and anion vacancies' 0.5 eV."}, "notes": ["Charges from +4 to −2 were calculated, in a supercell of 54 atoms whose images lie 13.8 Å apart. There, at one mean-value k-point, away from Γ, VASP relaxed 21 defect structures with PBEsol, and then, with r²SCAN+rVV10, the best at each charge that the defect held. A relaxation stops, often at its first step in the second functional, once it is predicted to gain under 4 meV more in the first or 8 meV in the second, and that gain is counted. One that runs out of steps may have up to 50 meV left. The size correction (after Kumagai and Oba) uses a static permittivity of over 200.", "Each charge's spin was chosen at a k-point that splits degenerate levels, and in PBEsol unless another came close there, so a higher one may be the true one. Only the nearest neighbours are listed, so longer bonds may be left out.", "The remaining notes are on the crystal's structure and ground state.", "The ground state's two gaps alone don't show whether spin–orbit coupling has inverted the bands.", "Without spin–orbit coupling, the gap in r²SCAN+rVV10 of a compound of Pb, Bi or Po can be far wider than the real one, as it is in PbTe and Bi₂Te₃.", "With spin–orbit coupling a gap in r²SCAN+rVV10 is usually too narrow, unless the bands are inverted, so it needn't be nearer the real one than the gap without."], "caution": "Some of these results are doubtful; see the notes after them.", "values": {"host_band_gap_eV": 1.15}, "structure": {"cell": {"a": 6.491}, "sites": [["Pb", "4a", 0, 0, 0], ["Te", "4b", 0.5, 0.5, 0.5]], "relaxed_in": "r²SCAN+rVV10", "starting_structure": "a calculated one from the Materials Project"}, "ground_state": {"method": "r²SCAN+rVV10", "program": "our DFT code", "energy_above_hull_meV_per_atom": 0, "magnetic_order": "none"}, "notes_on_the_results": {"notes": ["VASP then ran HSE06 on four of the defect's structures and on the perfect cell, with the atoms held. Those are the states that were stable in r²SCAN or might become so, and the hybrid hasn't tested any other charge. The valence-band top is the perfect cell's highest level, moved by r²SCAN's step from its k-point to the true top, and the gap of 1.1 eV is HSE06's by our DFT code. These values leave out spin–orbit coupling, which narrows the ground state's gap by 0.93 eV.", "A carrier is widely spread in the hybrid. In so small a cell its exchange with itself and the size correction then make its level too deep, so that isn't settled.", "As the Fermi level rises through the gap, the defect's charge seems to go from +2 to +1, then 0. (+2/+1) isn't settled, and came out 0.12 eV above the valence-band top and 1.03 eV below the conduction-band bottom. (+1/0) isn't settled, and came out 0.28 eV above the valence-band top and 0.87 eV below the conduction-band bottom. No negative state was found to be stable in the gap (though the crossing (0/−2) lies only 0.15 eV inside the conduction band).", "Counting from the valence-band top, the study from r²SCAN+rVV10's energies, in the same gap, has (+2/0) at 0.19 eV.", "At a charge of 0, it has 1 Te at 2.69 Å and 3 Pb at 3.03 to 3.06 Å, and one Te atom has moved 1.3 Å away from it. At a charge of +1, with one unpaired electron and 43% of the atoms' spin on four Te, it has 1 Te at 2.66 Å and 3 Pb at 3.06 Å, and one Te atom has moved 1.3 Å away from it. At a charge of +2, it has 3 Te at 2.86 to 2.96 Å and 3 Pb at 2.98 to 3.43 Å, and one Pb atom has moved 1.1 Å away from it.", "At a charge of +1 a carrier has a wide orbital, which in so small a cell gains up to 0.07 eV too much by exchange with itself, so it may be bound that much less.", "That near the valence-band top, and at so high a charge, (+2/+1) may not lie in the gap at all, given the error of the correction for the cell's size. Not every starting structure settled in the search for a distortion that traps a hole at a charge of −2, so a lower state at a charge of −1 may have been missed.", "The remaining notes are on the crystal's structure and ground state.", "The crystal's relaxation moved far from the starting structure.", "The crystal's relaxation began in space group Pnma with 8 atoms in the primitive cell, and ended within 0.03 Å of the higher symmetry of space group Fm-3m."]}, "run_times": {"this_property": ["Our DFT code, r²SCAN single point, 2 runs (2 atoms): 3 s (8×8×8 k-mesh) and 6 s (5×5×5 k-mesh) on 4 vCPUs (Intel Xeon).", "Our DFT code, r²SCAN single point with band energies, 3 runs (2 atoms): from 3 s (5×5×5 k-mesh, bands at 47 k-points) to 6 s (5×5×5 k-mesh, bands at 13 k-points) on 4 vCPUs, summing to 13 s.", "Our DFT code, HSE06 single point with band energies (2 atoms, 6×6×6 k-mesh, bands at 1 k-point): 8 s on 16 vCPUs (AMD EPYC).", "Our DFT code, r²SCAN DFPT Γ-point phonons, permittivity and Born charges with their ground state (2 atoms, 7×7×7 k-mesh, 11×11×11 k-mesh for the density and further k-points of its own for the field's response): 46 s on 4 vCPUs (AMD EPYC).", "Our DFT code, r²SCAN DFPT Γ-point phonons with their ground state (2 atoms, 11×11×11 k-mesh): 12 s on 4 vCPUs (AMD EPYC).", "pydefect, finite-size charge corrections, 27 runs: 2 to 3 s each on 4 vCPUs (AMD EPYC), summing to 71 s.", "Its runs, timed or not, include those on the perfect crystal, and the semilocal search for the defect's structures."]}}